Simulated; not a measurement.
{"formula": "NaHP2O6", "space_group": "C2/c", "property": "spin–orbit splittings at the band edges", "method": {"name": "r²SCAN with spin–orbit coupling", "program": "dft", "known_error": "In our tests on 11 semiconductors with no atom heavier than tellurium, r²SCAN's split-off energies were typically 5% under the measured ones (in Carrier and Wei, arXiv:cond-mat/0403409), while its gaps are usually too narrow, and its spin splittings have had only one test against measurement (Sakano et al., arXiv:1205.3005)."}, "notes": ["The bands, and so the gap, were made self-consistent with spin–orbit coupling, with no atom moved.", "The crystal has an inversion, which with time reversal keeps every level twofold, so no band's spins are split.", "Coordinates of k are in the reciprocal axes of the conventional cell.", "The remaining notes are on the crystal's structure and ground state.", "The gap in r²SCAN is typically 20 to 30% too narrow, by our tests."], "values": {"r²SCAN_gap_without_the_coupling_eV": 6.23, "r²SCAN_gap_with_the_coupling_eV": 6.23, "valence_top_at": "near k = (0.19, 0.06, 0.36)", "conduction_bottom_at": "Γ", "valence_spin_splitting_meV": 0, "valence_spin_splitting_coefficient_α_eV_Å": 0, "conduction_spin_splitting_meV": 0, "conduction_spin_splitting_coefficient_α_eV_Å": 0}, "structure": {"cell": {"a": 11.054, "b": 11.149, "c": 4.649, "beta": 109.53}, "sites": [["Na", "4e", 0, 0.1804, 0.25], ["H", "4e", 0, 0.6691, 0.25], ["P", "8f", 0.1841, 0.419, 0.6624], ["O", "8f", 0.0847, 0.323, 0.6449], ["O", "8f", 0.1459, 0.4649, 0.3167], ["O", "8f", 0.1798, 0.1122, 0.2043]], "relaxed_in": "r²SCAN", "starting_structure": "a calculated one from the Alexandria database"}, "ground_state": {"method": "r²SCAN", "program": "dft", "energy_above_hull_meV_per_atom": 35, "magnetic_order": "none"}, "notes_on_the_results": {"notes": ["Without the coupling, neither edge is a threefold level that lies clear of the other bands, so no split-off energy is given."]}, "run_times": {"this_property": ["r²SCAN+SOC single point with band energies (20 atoms, 36 k-points, with a search for the band edges over many further k-points): 15 s on 16 vCPUs (Intel Xeon)."]}}